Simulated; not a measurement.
{"formula": "C20H18N4NiO6", "space_group": "P-1", "property": "band gap and magnetic moments under pressure", "method": {"name": "r²SCAN+rVV10, from cells of slightly less and more volume with the shape and atoms relaxed, at 0 K", "program": "dft", "known_error": "In our tests of r²SCAN on nine mostly stiff crystals without moments, the gap's dE/d ln V was on average 1.0 eV from the measured one and its dE/dP 7 meV per GPa, though a soft crystal's error per GPa can be many times that, and those tests say nothing of a magnet's slopes."}, "notes": ["Its molecules, chains or layers are only weakly bound to one another, so the modulus, and any slope per GPa, is rough.", "The remaining notes are on the crystal's structure and ground state.", "Without a U, the gap in r²SCAN+rVV10 of a compound with moments on an open d shell can be several times too narrow.", "r²SCAN+rVV10 can choose the wrong magnetic order, or give one to a crystal that really has none."], "caution": "The crystal's structure or ground state is in some doubt; see the notes after the results.", "structure": {"cell": {"a": 6.454, "b": 6.964, "c": 10.195, "alpha": 79.79, "beta": 81.82, "gamma": 74.73}, "sites": [["N", "2i", 0.2203, 0.7392, 0.0565], ["N", "2i", 0.3482, 0.7001, 0.1565], ["H", "2i", 0.0439, 0.4713, 0.3733], ["H", "2i", 0.0166, 0.7972, 0.4398], ["H", "2i", 0.1158, 0.9043, 0.7611], ["H", "2i", 0.1156, 0.5553, 0.9555], ["H", "2i", 0.224, 0.3845, 0.7889], ["H", "2i", 0.3024, 0.9781, 0.8006], ["H", "2i", 0.3528, 0.9139, 0.4151], ["H", "2i", 0.3883, 0.822, 0.1841], ["H", "2i", 0.3833, 0.2225, 0.4174], ["Ni", "1a", 0, 0, 0], ["C", "2i", 0.1001, 0.5842, 0.6165], ["C", "2i", 0.1341, 0.7346, 0.5121], ["C", "2i", 0.2063, 0.5624, 0.034], ["C", "2i", 0.2511, 0.5028, 0.7083], ["C", "2i", 0.3187, 0.1924, 0.1205], ["C", "2i", 0.3197, 0.4046, 0.1216], ["C", "2i", 0.322, 0.8019, 0.4989], ["C", "2i", 0.4135, 0.5009, 0.1991], ["C", "2i", 0.436, 0.5759, 0.6985], ["C", "2i", 0.4713, 0.7242, 0.5921], ["O", "2i", 0.1428, 0.0091, 0.8021], ["O", "2i", 0.1944, 0.1699, 0.042], ["O", "2i", 0.4318, 0.0509, 0.1956]], "relaxed_in": "r²SCAN+rVV10", "starting_structure": "a measured one from the Crystallography Open Database"}, "values": {"gap_slope_with_pressure_meV_per_GPa": -94.4, "gap_slope_with_log_volume_eV": 1.85, "least_direct_gap_slope_with_log_volume_eV": 1.66, "log_moment_slope_with_log_volume": null, "hydrostatic_bulk_modulus_GPa": 19.6}, "ground_state": {"method": "r²SCAN+rVV10", "program": "dft", "energy_above_hull_meV_per_atom": 189, "band_gap_eV": 3.18, "magnetic_order": "ferromagnetic", "kind_of_order_is_decided_in_this_method": false}, "notes_on_the_results": {"notes": ["With 2% less and more volume (steps of 0.02 in ln V), and the shape and atoms relaxed, in the same magnetic order, the pressure changes by +0.43 and −0.35 GPa, which is a bulk modulus of 19.6 GPa. Each 1% of volume changes a by 0.39%, b by 0.06% and c by 0.53%, and the angles too.", "The r²SCAN+rVV10 gap changes by −39 meV when squeezed and by +35 meV when stretched, so dE/d ln V is 1.85 eV and dE/dP is −94.4 meV per GPa.", "The least direct gap changes by −35 meV when squeezed and by +32 meV when stretched, so its dE/d ln V is 1.66 eV and its dE/dP is −84.7 meV per GPa.", "The moments are too weak for a slope, at 0.044 μB per atom. From the squeezed cell to the stretched one, the integral of the spin density's size is 0.044, 0.044 and 0.044 μB per atom.", "The remaining notes are on the crystal's structure and ground state.", "Its volume ends 5% smaller than in the measured structure from which it began. The calculation leaves out thermal and zero-point expansion.", "The magnetic order is undecided, since the lowest states are too close to rank with confidence."]}, "run_times": {"this_property": ["r²SCAN+rVV10 relaxation in a fixed cell, 9 runs (49 atoms, 108 k-points, spin-polarised): from 57 s (1 step) to 3.4 min (9 steps) on 16 vCPUs (AMD EPYC), summing to 22 min.", "r²SCAN+rVV10 single point with band energies, 3 runs (49 atoms, 108 k-points, bands at 77 k-points, spin-polarised): 49 to 67 s each on 16 vCPUs (AMD EPYC), summing to 3.0 min.", "Together these used 6.8 vCPU-hours."]}}